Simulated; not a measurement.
{"material": "amorphous Ta₅₅Ti₃₂Si₁₃ oxide", "family": "optical oxide films and glasses", "design": {"base": "Ta", "second": "Ti", "second_percent": 32, "third": "Si", "third_percent": 13, "fourth": null, "fourth_percent": 0}, "nominal_atomic_percent": {"O": 69.47, "Si": 3.97, "Ta": 16.79, "Ti": 9.77}, "method": "One cell of this glass, which learned potentials quenched from the melt and DFT then relaxed. One cell's values scatter about the glass's. Springs kept the hot anions from pairing. So fast a quench leaves more disorder than a real glass has, and the composition may really crystallise or unmix. VASP then calculated the cells in r²SCAN+rVV10 at one k-point, without spin. A cell counts as relaxed if no force is over 0.15 eV/Å. A learned potential proposes how the ions follow a strain or a field, and directions in which it slides are pinned. That can leave one cell's modulus a fifth too high. The moduli are Voigt's averages, an upper bound. Neighbours are counted within 1.32 times the cation's usual distance to its three nearest anions, and their means are over the cations. The mean bond length averages each kind of bond's median. The formation energy is from the elements' crystals and molecules, whose runs had their own cutoff and k-meshes, with no correction. The electrons' responses are plain r²SCAN's. The spectrum is of independent electrons on a finer mesh, with the empty bands raised by HSE06's shift. Tauc's line is fitted where α is 30,000 to 200,000 per cm, and no gap is given where it ends well below the cells' lowest transitions. The index is at 633 nm, from ε∞ in a finite field, with that spectrum's dispersion.", "check_against_measurements": {"summary": "Against measurements on dense films and bulk glasses of oxides and oxynitrides, this method's mean error, and its root-mean-square error in a change, were: density 1% low and 5% (45 cases); Young's modulus 18% low and 21% (29 cases); index 1% high and 3% (34 cases); dielectric constant κ 3% low and 37% (76 cases); Tauc gap 13% low and 23% (31 cases, and 1 with no value). Over amorphous materials of all sorts, they were 1% high and 2% for 50 bond lengths, and 1% high and 13% for 53 coordination numbers. No formation energy or thermal conductivity was compared.", "properties": {"density": {"bar": "met", "least_change_taken_as_resolved": "12%"}, "Young's modulus": {"bar": "missed, with an error in a change of 21% (23% among films), against a bar of 11% and 64% for predicting no change", "least_change_taken_as_resolved": "26%"}, "refractive index": {"bar": "missed, with an error in a change of 4.1% among films, against a bar of 3.5% and 19% for predicting no change", "least_change_taken_as_resolved": "7%"}, "dielectric constant κ": {"bar": "missed, with an error in a change of 37% (45% among films), against a bar of 15% and 90% for predicting no change", "least_change_taken_as_resolved": "57%"}, "Tauc gap": {"bar": "missed, with an error in a change of 23%, against a bar of 9% and 39% for predicting no change", "least_change_taken_as_resolved": "26%"}, "mean bond length": {"bar": "missed, with an error in a change of 2.7% among films, against a bar of 2% and 22% for predicting no change", "least_change_taken_as_resolved": "4%"}, "mean coordination number": {"bar": "missed, with an error in a change of 13% (15% among films), against a bar of 10% and 69% for predicting no change", "least_change_taken_as_resolved": "17%"}}}, "atoms_in_the_cell": {"O": 71, "Si": 4, "Ta": 18, "Ti": 9}, "density_g_per_cm3": 6.065, "youngs_modulus_gpa": 103.453, "mean_coordination": 5.387, "mean_bond_length_angstrom": 1.916, "formation_energy_ev_per_atom": -3.078, "bulk_modulus_gpa": 76.652, "shear_modulus_gpa": 40.568, "failures": [], "structure_from_the_learned_potential": {"cubic_cell_side_angstrom": 11.119, "positions_angstrom": {"O": [[9.87, 1.672, 6.289], [5.474, 6.507, 0.747], [7.424, 3.78, 5.103], [1.786, 5.078, 9.685], [1.335, 7.113, 7.926], [1.696, 9.423, 3.258], [8.362, 0.372, 1.2], [5.992, 1.788, 4.181], [11.049, 9.789, 0.704], [0.76, 11.032, 7.634], [10.729, 9.017, 8.941], [4.503, 1.118, 6.415], [4.828, 8.264, 9.866], [8.419, 9.731, 10.678], [4.437, 9.395, 5.944], [6.579, 2.342, 8.907], [11.042, 7.739, 4.15], [3.336, 5.256, 7.306], [9.523, 4.821, 6.89], [5.541, 4.434, 3.14], [2.789, 5.679, 2.971], [9.839, 0.584, 9.612], [7.06, 5.848, 7.499], [2.905, 9.383, 8.32], [5.823, 9.133, 0.869], [1.284, 7.659, 10.443], [10.121, 3.395, 4.481], [5.429, 4.648, 9.282], [4.952, 7.214, 3.337], [0.864, 4.042, 2.12], [2.504, 10.316, 1.085], [5.817, 1.294, 1.552], [2.951, 2.449, 7.897], [6.34, 3.399, 0.181], [1.255, 8.927, 6.027], [10.524, 5.996, 9.236], [3.368, 7.87, 0.994], [6.847, 9.171, 8.026], [5.043, 11.037, 8.532], [1.621, 2.641, 10.62], [4.432, 10.45, 3.257], [8.297, 7.313, 9.722], [4.818, 7.324, 7.374], [3.858, 4.196, 1.027], [0.88, 1.235, 2.993], [2.931, 7.073, 5.355], [3.066, 1.702, 1.744], [8.828, 8.875, 4.69], [7.076, 10.454, 2.974], [6.664, 10.751, 5.615], [5.383, 3.444, 6.887], [6.593, 8.006, 5.545], [7.893, 6.173, 4.02], [11.078, 2.575, 8.24], [3.654, 3.25, 4.838], [4.241, 1.946, 10.117], [8.583, 8.227, 1.953], [8.111, 4.488, 9.517], [8.942, 7.722, 7.33], [7.983, 3.124, 2.481], [10.753, 1.592, 0.837], [0.868, 5.307, 5.017], [2.908, 0.535, 4.691], [0.843, 7.156, 1.921], [5.273, 5.546, 5.467], [9.028, 1.067, 3.703], [10.013, 5.652, 2.992], [10.954, 10.514, 4.71], [9.029, 10.386, 7.374], [1.094, 4.427, 7.299], [1.034, 2.285, 5.508]], "Si": [[0.717, 9.139, 4.529], [6.718, 3.743, 9.776], [4.831, 7.943, 0.332], [0.94, 6.438, 9.403]], "Ta": [[7.234, 1.277, 2.865], [10.773, 3.531, 6.469], [8.873, 8.933, 8.92], [0.917, 5.68, 3.154], [4.801, 9.092, 8.189], [1.251, 2.396, 1.331], [8.576, 4.289, 3.786], [7.713, 9.369, 6.203], [4.876, 1.759, 8.245], [4.823, 7.426, 5.176], [4.683, 2.528, 0.676], [8.751, 5.966, 8.39], [7.534, 9.675, 1.315], [10.712, 1.219, 4.421], [5.252, 5.325, 7.515], [4.522, 5.633, 2.187], [9.166, 7.437, 3.557], [1.502, 8.643, 0.957]], "Ti": [[1.19, 9.213, 7.808], [1.972, 6.04, 6.488], [4.81, 10.938, 5.026], [5.511, 3.614, 4.927], [1.602, 3.387, 8.904], [2.806, 11.012, 2.763], [2.866, 2.011, 5.8], [9.949, 0.085, 0.201], [10.316, 0.685, 7.871]]}}, "structure_relaxed_by_dft": {"cubic_cell_side_angstrom": 11.056, "positions_angstrom": {"O": [[9.793, 1.697, 6.226], [5.492, 6.479, 0.715], [7.384, 3.727, 5.078], [1.83, 5.069, 9.688], [1.389, 7.099, 7.907], [1.69, 9.334, 3.208], [8.249, 0.39, 1.201], [5.905, 1.719, 4.195], [10.976, 9.776, 0.759], [0.768, 11.016, 7.529], [10.688, 8.992, 8.881], [4.464, 1.077, 6.404], [4.767, 8.192, 9.779], [8.365, 9.719, 10.622], [4.431, 9.34, 5.925], [6.595, 2.307, 8.885], [11.004, 7.626, 4.167], [3.296, 5.161, 7.251], [9.441, 4.835, 6.797], [5.506, 4.4, 3.1], [2.77, 5.663, 2.97], [9.807, 0.576, 9.564], [7.016, 5.833, 7.472], [2.897, 9.406, 8.301], [5.713, 9.126, 0.848], [1.279, 7.654, 10.405], [10.054, 3.35, 4.391], [5.394, 4.578, 9.227], [4.942, 7.183, 3.317], [0.861, 4.031, 2.125], [2.54, 10.248, 1.051], [5.763, 1.269, 1.565], [2.934, 2.445, 7.854], [6.318, 3.397, 0.22], [1.318, 8.877, 5.991], [10.492, 5.971, 9.182], [3.345, 7.748, 1.025], [6.824, 9.114, 7.996], [5.06, 10.983, 8.512], [1.593, 2.59, 10.559], [4.417, 10.356, 3.247], [8.263, 7.302, 9.659], [4.743, 7.266, 7.324], [3.788, 4.2, 1.004], [0.885, 1.182, 2.963], [2.888, 6.99, 5.267], [3.051, 1.69, 1.75], [8.796, 8.822, 4.592], [7.026, 10.354, 2.988], [6.654, 10.661, 5.6], [5.366, 3.398, 6.853], [6.573, 7.918, 5.547], [7.814, 6.148, 3.946], [11.021, 2.582, 8.159], [3.625, 3.232, 4.81], [4.224, 1.953, 10.068], [8.495, 8.148, 1.871], [8.099, 4.475, 9.482], [8.909, 7.708, 7.262], [7.918, 3.073, 2.438], [10.617, 1.64, 0.878], [0.815, 5.171, 5.045], [2.901, 0.532, 4.647], [0.783, 7.097, 1.904], [5.239, 5.503, 5.437], [8.974, 1.022, 3.676], [9.944, 5.583, 2.965], [10.891, 10.408, 4.672], [8.984, 10.354, 7.325], [1.027, 4.475, 7.344], [1.029, 2.282, 5.458]], "Si": [[0.735, 9.047, 4.507], [6.711, 3.714, 9.747], [4.784, 7.892, 0.305], [0.971, 6.416, 9.375]], "Ta": [[7.186, 1.249, 2.865], [10.722, 3.569, 6.372], [8.818, 8.948, 8.881], [0.912, 5.657, 3.172], [4.796, 9.075, 8.115], [1.224, 2.383, 1.342], [8.504, 4.259, 3.729], [7.735, 9.264, 6.143], [4.874, 1.777, 8.213], [4.772, 7.413, 5.154], [4.651, 2.535, 0.695], [8.722, 5.948, 8.343], [7.438, 9.615, 1.302], [10.656, 1.186, 4.407], [5.218, 5.302, 7.478], [4.495, 5.632, 2.144], [9.118, 7.369, 3.465], [1.486, 8.612, 0.991]], "Ti": [[1.206, 9.198, 7.772], [1.953, 5.993, 6.471], [4.847, 10.92, 4.984], [5.479, 3.605, 4.892], [1.602, 3.389, 8.871], [2.809, 10.955, 2.734], [2.847, 1.99, 5.777], [9.865, 0.117, 0.229], [10.274, 0.737, 7.815]]}}, "run_times": ["melt and quench on the learned potential PET-MAD-S 1.6 (with VASP's single points, to correct its pressure), 6 runs (98 to 102 atoms): 10,841 to 14,034 s each on 4 vCPUs (AMD EPYC).", "r²SCAN+rVV10 relaxation in VASP, 6 runs (98 to 102 atoms): 568 to 2,191 s each on 16 vCPUs (AMD EPYC, Intel Xeon).", "r²SCAN response to a field in VASP, 4 runs (98 to 102 atoms): 1,949 to 3,143 s each on 16 vCPUs (AMD EPYC, Intel Xeon).", "r²SCAN response to a field in VASP (again, by damped steps, as the Born charges had missed their sum rule), 2 runs (98 atoms): 3,740 to 4,794 s each on 16 vCPUs (AMD EPYC).", "r²SCAN+rVV10 force constants in VASP, 4 runs (98 to 102 atoms): 673 to 969 s each on 16 vCPUs (AMD EPYC).", "r²SCAN+rVV10 elastic constants in VASP, 6 runs (98 to 102 atoms): 1,236 to 2,190 s each on 16 vCPUs (AMD EPYC, Intel Xeon).", "HSE06 levels in VASP, 4 runs (98 to 102 atoms): 203 to 338 s each on 16 vCPUs (AMD EPYC, Intel Xeon).", "r²SCAN optical spectrum in VASP, 4 runs (98 to 102 atoms): 910 to 1,538 s each on 16 vCPUs (AMD EPYC)."]}